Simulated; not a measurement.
{"formula": "Sr2LaAg2", "space_group": "P4/mbm", "property": "relaxed structure and formation energy", "method": {"name": "r²SCAN", "program": "dft", "known_error": "On alloys and other crystals with few anions or none in our tests, it missed measured formation enthalpies by 0.05 eV per atom and volumes by 1.5% on average. Its competing phases and elements may have used any of our builds. Put on one zero, their energies agreed within 0.13 meV per atom in nine of ten, but about one magnetic run in fifty ended in another state."}, "notes": ["A learned potential took the relaxation's first steps, and DFT finished it. No distortion of lower symmetry was looked for, except any that an order of spins or orbitals brings, so the crystal may be unstable against one.", "The hull is built from a list of measured and predicted phases of these elements, in the same method. Most of those were relaxed by a learned potential and then loosely by DFT, which in a few left the potential's cell as it was.", "In our tests the cohesive energies of 22 transition metals missed by 0.4 eV per atom on average, and a compound carries its elements' errors in proportion.", "The states at the Fermi level are averaged over about 0.1 eV.", "The formation energy is relative to fcc Sr (ferromagnetic in r²SCAN, unlike the real metal; the moments lower that metal by about 8 meV per Sr atom), double hcp La and fcc Ag.", "Our list of phases has no other structure of this formula, so none was compared."], "structure": {"cell": {"a": 8.294, "c": 4.807}, "sites": [["Sr", "4g", 0.1683, 0.6683, 0], ["La", "2b", 0, 0, 0.5], ["Ag", "4h", 0.3765, 0.8765, 0.5]], "relaxed_in": "r²SCAN", "before_relaxation": {"source": "a calculated one from the Alexandria database", "space_group": "P4/mbm", "cell": {"a": 8.392, "c": 4.748}, "sites": [["Sr", "4g", 0.168, 0.668, 0], ["La", "2b", 0, 0, 0.5], ["Ag", "4h", 0.3734, 0.8734, 0.5]]}}, "values": {"formation_energy_eV_per_atom": -0.175, "energy_above_hull_meV_per_atom": 56, "cohesive_energy_eV_per_atom": 2.83, "band_gap_eV": 0.0, "states_at_fermi_level_per_eV_per_atom": 0.89, "unenhanced_sommerfeld_coefficient_mJ_per_K2_per_mol_of_atoms": 2.09, "density_g_per_cm3": 5.32, "volume_Å3_per_atom": 33.07, "magnetic_order": "none", "dimensions_of_bonding": 3, "is_polar": false, "nearest_neighbours_Å": {"Ag–Ag": 2.9, "La–Ag": 3.29, "Sr–Ag": 3.43}, "neighbours": {"Sr": "6 Ag at 3.43 Å, 4 La at 3.91 Å and 1 Sr at 3.95 Å", "La": "4 Ag at 3.29 Å and 8 Sr at 3.91 Å [distorted cuboctahedron]", "Ag": "1 Ag at 2.90 Å, 2 La at 3.29 Å and 6 Sr at 3.43 Å"}, "lowest_mixture_of_other_formulas": [{"formula": "SrAg", "space_group": "Pnma", "share_of_atoms": 0.8, "formation_energy_eV_per_atom": -0.289, "structure_is_from": "the Materials Project"}, {"formula": "La", "share_of_atoms": 0.2}], "energy_above_that_mixture_meV_per_atom": 56}, "notes_on_the_results": {"notes": ["No lower state came from starting with parallel or opposed spins."]}, "run_times": {"relaxation_and_ground_state": ["The learned potential PET-MAD, first guess at the structure, which DFT may not use (10 atoms): 19 s on 4 vCPUs (AMD EPYC).", "r²SCAN single point, 9 runs (10 atoms): from 8 s (90 k-points, light settings) to 17 s (90 k-points, spin-polarised, light settings) on 4 vCPUs (AMD EPYC), summing to 1.9 min.", "r²SCAN single point, 3 runs (20 atoms, spin-polarised, light settings): from 18 s to 21 s (both of those: 54 k-points) on 16 vCPUs (AMD EPYC), summing to 59 s.", "r²SCAN relaxation (10 atoms, 128 k-points, 4 steps): 8 s on 16 vCPUs (AMD EPYC).", "r²SCAN single point with band energies (10 atoms, 128 k-points, bands at 98 k-points): 14 s on 16 vCPUs (Intel Xeon).", "Together these used 31 vCPU-minutes."]}}